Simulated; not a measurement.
{"formula": "CaCuScTe2S", "space_group": "Cmcm", "property": "band gap", "method": {"name": "HSE06, without phonons or spin–orbit coupling, but for the values that name the coupling", "program": "dft", "known_error": "In our tests on 80 compounds of Cu or Ag, HSE06 missed the measured gap by 0.35 eV on average, and was usually too narrow."}, "notes": ["The change that spin–orbit coupling makes to the gap is from HSE06 made self-consistent with it.", "Coordinates of k are in the reciprocal axes of the conventional cell."], "structure": {"cell": {"a": 4.045, "b": 13.871, "c": 10.107}, "sites": [["Ca", "4c", 0, 0.2793, 0.25], ["Cu", "4c", 0, 0.5159, 0.25], ["Sc", "4a", 0, 0, 0], ["Te", "8f", 0, 0.3557, 0.5614], ["S", "4c", 0, 0.9307, 0.25]], "relaxed_in": "r²SCAN", "starting_structure": "a calculated one from the Open Quantum Materials Database"}, "values": {"band_gap_eV": 0.98, "gap_type": "indirect", "valence_top_at": "Γ", "conduction_bottom_at": "zone-boundary point k = (0, 1, 0)", "least_direct_gap_eV": 1.39, "least_direct_gap_at": "Γ", "band_gap_with_spin_orbit_eV": 0.8, "least_direct_gap_with_spin_orbit_eV": 1.22}, "ground_state": {"method": "r²SCAN", "program": "dft", "energy_above_hull_meV_per_atom": 70, "band_gap_eV": 0.5, "band_gap_with_spin_orbit_eV": 0.39, "magnetic_order": "none"}, "run_times": {"this_property": ["HSE06 single point with band energies (12 atoms, 81 k-points, bands at 3 k-points): 31 s on 16 vCPUs (AMD EPYC).", "HSE06 single point, 2 runs (12 atoms): 13 s (20 k-points) and 27 s (81 k-points) on 16 vCPUs (AMD EPYC).", "HSE06+SOC single point (12 atoms, 20 k-points): 79 s on 16 vCPUs (AMD EPYC).", "Together these used 40 vCPU-minutes."]}}